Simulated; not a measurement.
{"formula": "EuAl2Ge", "space_group": "Pnma", "property": "orbital make-up of the electronic states", "method": {"name": "r²SCAN, with Löwdin's projections of the states", "program": "our DFT code", "known_error": "In our tests on 61 crystals, our DFT code and VASP agreed within 0.05 eV on a centre and 1 point on a share nine times in ten, but another choice of orbitals often changes a share by 10 to 60% of itself, and typically moves a centre by 0.1 eV, or by 0.3 for an early metal's d and 0.7 for a metal's p."}, "notes": ["Our DFT code projects the states on free atoms' orbitals, made orthogonal by Löwdin's method, and our own script averages over energy, so counts and shares are approximate.", "A shell's centre is the mean energy of the middle 80% of its filled states, over all its element's atoms, and its marks are the means around their 10% and 90% points. Its count includes its share of the bonds, so a formally empty shell has one too.", "Energies are from the Fermi level, and states are counted down to −12 eV, or −17 for Eu 5d, Al 3p, Ge 4s and Ge 4p. A shell may have gaps between its marks, so its centre is a mean and needn't be a level. Weight in a distant band can pull a mark far out, and the centre too.", "Densities of states are of both spins, and are converged to about 5%, except beside narrow peaks and in dips. Those at the Fermi level are averaged over about 0.1 eV, so beside a steep edge they take in its tail.", "The rest of the states lies in shells that aren't named, such as most elements' outer s, or in no orbital, as between the atoms. Most metals' empty p shells aren't projected on, so their neighbours' counts and shares take in part of that weight.", "The d shell of Eu is wide enough to take in part of the neighbours' states, so its weight in the filled states and at the Fermi level can be too high.", "These states are calculated without spin–orbit coupling, which would split Eu 4f.", "The remaining notes are on the crystal's structure and ground state.", "r²SCAN puts Eu's filled 4f levels too high, which narrows the gap of a compound of divalent Eu or closes it, and its volume can be 5% too small.", "r²SCAN can choose the wrong magnetic order in a metal."], "caution": "The crystal's structure or ground state is in some doubt; see the notes after the results.", "values": {"filled_shells": {"Eu 5d": {"electrons_per_atom": 1.8, "centre_eV": -3.04, "lower_mark_eV": -8.5, "upper_mark_eV": -0.6}, "Eu 4f": {"electrons_per_atom": 6.8, "centre_eV": -0.43, "lower_mark_eV": -0.5, "upper_mark_eV": -0.3}, "Al 3p": {"electrons_per_atom": 2.0, "centre_eV": -3.72, "lower_mark_eV": -8.9, "upper_mark_eV": -1.3}, "Ge 4s": {"electrons_per_atom": 1.2, "centre_eV": -9.16, "lower_mark_eV": -10.7, "upper_mark_eV": -4.3}, "Ge 4p": {"electrons_per_atom": 2.9, "centre_eV": -3.28, "lower_mark_eV": -6.3, "upper_mark_eV": -1.3}}, "states_at_the_fermi_level_per_eV_per_atom": 0.13, "mean_states_per_eV_per_atom_in_ranges_from_the_fermi_level": {"−1.5 to 0 eV": 1.37, "−0.3 to 0 eV": 0.47, "0 to 0.3 eV": 0.14, "0 to 1.5 eV": 0.43}, "shares_at_the_fermi_level_percent": {"Eu 5d": 30, "Eu 4f": 28, "Al 3p": 19, "Ge 4p": 13, "Ge 4s": 1, "the rest": 9}, "states_at_the_fermi_level_per_eV_per_atom_of_its_element": {"Eu 5d": 0.15, "Eu 4f": 0.14, "Al 3p": 0.05, "Ge 4s": 0.008, "Ge 4p": 0.066}}, "structure": {"cell": {"a": 7.215, "b": 4.284, "c": 11.174}, "sites": [["Eu", "4c", 0.1458, 0.25, 0.1401], ["Al", "4c", 0.0273, 0.25, 0.6569], ["Al", "4c", 0.1496, 0.25, 0.4373], ["Ge", "4c", 0.1728, 0.25, 0.8593]], "relaxed_in": "r²SCAN", "starting_structure": "a calculated one from the Materials Project"}, "ground_state": {"method": "r²SCAN", "program": "our DFT code", "energy_above_hull_meV_per_atom": 0, "magnetic_order": "antiferromagnetic", "kind_of_order_is_decided_in_this_method": false}, "notes_on_the_results": {"notes": ["Within 1.5 eV of the Fermi level the density of states, per eV and atom and averaged over about 0.1 eV, is highest (7.14) at −0.45 eV. It stays above half of that from −0.53 to −0.33 eV. Within 1.5 eV of the Fermi level it is lowest (0.11) at +0.05 eV.", "The remaining notes are on the crystal's structure and ground state.", "The magnetic order is undecided, since the lowest states are too close to rank with confidence."]}, "run_times": {"this_property": ["Our DFT code, r²SCAN single point with density of states (32 atoms, 72 k-points, 540-point k-mesh for the density of states, spin-polarised): 4.5 min on 16 vCPUs (AMD EPYC)."]}}